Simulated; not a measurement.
{"formula": "TlSrTiBr6", "space_group": "Cc", "property": "effective masses", "method": {"name": "r²SCAN+U+rVV10 without spin–orbit coupling or phonons, as the bare bands' conductivity masses, averaged over each edge's carriers at 300 K", "program": "The DFT code and BoltzTraP2 26.3.1"}, "notes": ["The layers lie in the ab plane.", "A carrier's mass is the harmonic mean over directions.", "The distance to the next band is the least at one k-point, among the states within 0.1 eV of the edge.", "A density-of-states mass is that of one band with both spins which would hold as many carriers.", "The moments are held in their order, which a real crystal may have lost at 300 K. Another order, even of nearly the same energy, can halve or double a heavy mass.", "These masses can depend strongly on the U, and with the same U two codes differed by a quarter in one of our tests. Real carriers in such a crystal may hop as small polarons, which are left out.", "Coordinates of k are in the reciprocal axes of the conventional cell.", "The remaining notes are on the crystal's structure and ground state.", "In our tests on five chlorides and bromides, the gap in r²SCAN with a U was up to 1.5 eV too narrow.", "r²SCAN+U+rVV10 can choose the wrong magnetic order, or give one to a crystal that really has none.", "A U can give moments to a compound with one d electron that really has none, as it does the metal SrVO₃, and VO₂, whose ions really pair.", "With a U, an order of the d orbitals can distort a crystal far more than it really does."], "caution": "Some of these results are doubtful; see the notes after them.", "values": {"electron_mass_mₑ": 11, "electron_masses_by_direction_mₑ": {"at 11° from [101]": 5.6, "along b": 18, "at 16° from [10−1]": 20}, "electron_mass_within_layers_mₑ": 12, "electron_density_of_states_mass_mₑ": 7.3, "effective_density_of_conduction_states_at_300_K_per_cm3": 4.9e+20, "conduction_bottom_at": "near k = (0.36, 0, −0.34)", "distance_to_the_next_conduction_band_of_its_spin_eV": 0.0, "distance_to_the_conduction_bottom_of_the_other_spin_eV": 0.66, "hole_mass_mₑ": 10, "hole_masses_by_direction_mₑ": {"at 9° from [10−1]": 4.8, "at 18° from [101]": 19, "along b": 31}, "hole_mass_within_layers_mₑ": 13, "hole_density_of_states_mass_mₑ": 8.6, "effective_density_of_valence_states_at_300_K_per_cm3": 6.3e+20, "valence_top_at": "zone-boundary point k = (0.5, 0.5, −0.5)", "distance_to_the_next_valence_band_of_its_spin_eV": 0.0, "distance_to_the_valence_top_of_the_other_spin_eV": 0.75}, "structure": {"cell": {"a": 7.341, "b": 12.583, "c": 11.874, "beta": 90.04}, "sites": [["Tl", "4a", 0, 0.0035, 0], ["Sr", "4a", 0.0023, 0.3253, 0.3241], ["Ti", "4a", 0.0002, 0.3388, 0.8833], ["Br", "4a", 0.0615, 0.4989, 0.5092], ["Br", "4a", 0.2127, 0.2261, 0.0105], ["Br", "4a", 0.2274, 0.2128, 0.5126], ["Br", "4a", 0.2931, 0.0326, 0.2665], ["Br", "4a", 0.2952, 0.3794, 0.7646], ["Br", "4a", 0.4156, 0.3277, 0.2664]], "relaxed_in": "r²SCAN+U+rVV10 (U = 1.4 eV on Ti)", "starting_structure": "a calculated one from the Alexandria database"}, "ground_state": {"method": "r²SCAN+U+rVV10", "program": "dft", "energy_above_hull_meV_per_atom": 36, "magnetic_order": "ferromagnetic", "kind_of_order_is_decided_in_this_method": false}, "notes_on_the_results": {"notes": ["HSE06 puts the conduction bottom at Γ, so the electrons' masses may differ from these.", "HSE06 puts the valence top at Γ, so the holes' masses may differ from these.", "The remaining notes are on the crystal's structure and ground state.", "The crystal's relaxation moved far from the starting structure.", "The crystal's relaxation began in space group P-31c with 18 atoms in the primitive cell, and didn't keep that symmetry.", "The magnetic order is undecided, since the lowest states are too close to rank with confidence. The spins lie 7.2 Å or more apart and hardly couple, so they would be paramagnetic at all but the lowest temperatures.", "The gap depends on the order: in r²SCAN+U+rVV10 and on the same k-points, another state, with opposed spins and no net moment, has a gap that is 0.05 eV wider."], "on_the_method": {"known_error": "We have no test on magnets or on bands as narrow as its electrons' and holes', whose masses depend strongly on the functional and the U, and whose real carriers often hop as small polarons."}}, "run_times": {"this_property": ["r²SCAN+U+rVV10 single point with band energies, 7 runs (18 atoms, 96 k-points, spin-polarised): from 32 s (bands at 2 k-points) to 5.7 min (bands at 320 k-points) on 16 vCPUs (Intel Xeon), summing to 19 min.", "BoltzTraP2, band interpolation and Boltzmann transport (18 atoms, 6 bands, 425 irreducible k-points): 10 s on 4 vCPUs (AMD EPYC).", "Together these used 5.0 vCPU-hours."]}}